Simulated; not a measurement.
{"formula": "Cs2TbHoS4", "space_group": "P-3m1", "property": "refractive index and optical absorption", "method": {"name": "r²SCAN+rVV10 by independent particles, moved to HSE06's gap, without excitons, local fields, phonons or spin–orbit coupling", "program": "our DFT code", "known_error": "We have no test with 4f electrons held in the core, and in our tests on 54 other crystals with direct gaps over 1.2 eV, it missed the refractive index measured below the gap by 3% on average."}, "notes": ["The 4f electrons of Tb and Ho are held in the core, so every transition from or to them is missing, and the real crystal can absorb light below these onsets.", "The onsets share the error of HSE06's gap. In our tests on six semiconductors with 4f electrons in the core, HSE06's gap was narrower than the measured one, mostly an edge of absorption, by 0.35 eV on average and by up to 0.6.", "The remaining notes are on the crystal's structure and ground state.", "Tb and Ho are calculated as trivalent, with their 4f electrons held in the core, so those moments and levels are left out. Their PAW files are pslibrary's, regenerated with an added f projector that was set by agreement with VASP.", "The gap in r²SCAN+rVV10 is usually too narrow, but the 4f levels that are left out, above all Pr's and Tb's, can really lie inside a wide gap, and make the real one narrower still."], "values": {"refractive_index_at_long_wavelengths": 2.18, "electronic_permittivity": 4.75, "refractive_index_at_589_nm": 2.28, "refractive_index_at_589_nm_by_polarisation": {"across c": 2.3, "along c": 2.23}, "birefringence_at_long_wavelengths": 0.052, "birefringence_at_589_nm": 0.064, "abbe_number": 16, "onset_of_direct_absorption_at_1_per_μm_eV": 3.72, "onset_above_band_gap_eV": 0.66, "onset_of_direct_absorption_at_10_per_μm_eV": 3.87, "direct_absorption_at_589_nm_per_μm": 0, "efficiency_of_an_ideal_solar_cell_0.5_μm_thick_by_direct_absorption_percent": 0.4}, "structure": {"cell": {"a": 4.052, "c": 16.009}, "sites": [["Cs", "2d", "1/3", "2/3", 0.2509], ["Tb", "1a", 0, 0, 0], ["Ho", "1b", 0, 0, 0.5], ["S", "2d", "1/3", "2/3", 0.5907], ["S", "2d", "1/3", "2/3", 0.9074]], "relaxed_in": "r²SCAN+rVV10", "starting_structure": "a calculated one from the Open Quantum Materials Database"}, "ground_state": {"method": "r²SCAN+rVV10", "program": "our DFT code", "energy_above_hull_meV_per_atom": 0, "magnetic_order_without_4f_moments": "none"}, "notes_on_the_results": {"notes": ["Every transition is moved up by 0.65 eV, which makes the least direct gap 3.72 eV, as in HSE06. The band gap in HSE06 is 3.06 eV, and without phonons nothing is absorbed between the two.", "The transition across r²SCAN+rVV10's least direct gap, at M, is allowed: its Kane energy 2|p|²/m is 2.52 eV, as a mean over polarisations (2.2 across c and 3.2 along c). That is summed over the 2 transitions within about 0.03 eV of the lowest.", "Up to 11 eV, the mean ε₂, smoothed by 0.1 eV, has peaks of 5.2 at 4.6 eV, 8.5 at 7.1 eV and 8.0 at 7.9 eV.", "Sunlight (AM1.5G) offers 1.5 mA/cm² above the band gap of 3.06 eV, of which a film 500 nm thick on a mirror, with no reflection at its front, absorbs 0.2 by direct transitions. With only the radiative loss of a perfect absorber with that gap, a film's efficiency would be 0.4%. With so indirect a gap a real film also absorbs with a phonon's help, as silicon does, and could be far more efficient."]}, "run_times": {"this_property": ["Our DFT code, HSE06 single point (8 atoms, 72 k-points): 52 s on 16 vCPUs (Intel Xeon).", "Our DFT code, r²SCAN+rVV10 single point with independent-particle optics (8 atoms, 98 k-points, 83 bands, k·p interpolation between the k-points): 27 s on 4 vCPUs (Intel Xeon).", "Our DFT code, r²SCAN+rVV10 single point with independent-particle optics (8 atoms, 98 k-points, 1 k-point for the optics, 28 empty bands): 14 s on 4 vCPUs (Intel Xeon).", "Together these used 17 vCPU-minutes."]}}